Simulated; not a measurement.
{"formula": "BaB4S7", "space_group": "Pmn2_1", "property": "piezoelectric response", "method": {"name": "r²SCAN, from the Berry phases and stresses of strained cells, the Born charges and the vibrations at Γ, at 0 K", "program": "dft", "known_error": "In our tests of r²SCAN on three crystals like wurtzite, d₃₃ was 2 to 20% from the measured one, and a soft crystal's coefficients, or those whose electrons' and atoms' parts largely cancel, can be much further off."}, "notes": ["The coefficients are the independent ones of one domain, in Voigt's notation, with x along a and y in the plane of a and b. e is for a held strain, and d for a free crystal. Both change sign in the inverted crystal.", "The remaining notes are on the crystal's structure and ground state.", "The gap in r²SCAN is typically 20 to 30% too narrow, by our tests."], "values": {"largest_longitudinal_e_C_per_m2": 0.31, "largest_longitudinal_d_pC_per_N": 2.3, "largest_shear_d_pC_per_N": 2.7, "size_of_hydrostatic_d_pC_per_N": 0.1, "largest_longitudinal_g_mV_m_per_N": 26.3, "largest_thickness_coupling_k2_percent": 0.7, "largest_shear_thickness_coupling_k2_percent": 0.5, "largest_clamped_film_e31f_C_per_m2": 0.2, "largest_harvesting_figure_GPa": 0.45, "e_C_per_m2": {"e15": 0.01, "e24": 0.05, "e31": -0.12, "e32": -0.16, "e33": 0.31}, "d_pC_per_N": {"d15": 0.2, "d24": 1.0, "d31": -1.2, "d32": -1.0, "d33": 2.3}, "elastic_constants_GPa": {"C11": 121, "C12": 44.9, "C13": 32.1, "C22": 152, "C23": 21.7, "C33": 159, "C44": 44.6, "C55": 59.6, "C66": 60.8}}, "structure": {"cell": {"a": 13.388, "b": 5.581, "c": 5.38}, "sites": [["Ba", "2a", 0, 0.1987, 0], ["B", "4b", 0.1243, 0.6715, 0.4076], ["B", "4b", 0.248, 0.1761, 0.4302], ["S", "2a", 0, 0.8093, 0.5247], ["S", "4b", 0.1284, 0.7126, 0.0527], ["S", "4b", 0.1283, 0.3415, 0.5037], ["S", "4b", 0.2371, 0.8459, 0.5536]], "relaxed_in": "r²SCAN", "starting_structure": "a calculated one from the Alexandria database"}, "ground_state": {"method": "r²SCAN", "program": "dft", "energy_above_hull_meV_per_atom": 15, "magnetic_order": "none"}, "notes_on_the_results": {"notes": ["The longitudinal e is largest in size along c, at +0.31 C/m². Of that, +0.55 comes from the electrons with the atoms held, and −0.24 from the atoms' shifts, which follow the vibration at 93 cm⁻¹ (64% Ba and 31% S, by kinetic energy).", "A plate's most nearly longitudinal thickness vibration has a coupling k² of up to 0.7%, with the plate's normal along c. Along it, the static permittivity with the cell held is 9.8, and the stiffness against stretching is 159 GPa. A shear thickness vibration's k² is up to 0.5%, with the normal along (x, y, z) = (0.61, 0.00, 0.80). Its motion is along (x, y, z) = (0.84, 0.00, −0.54), with an e of 0.15 C/m² in size and a stiffness at zero field of 53.8 GPa. The static permittivity along that normal is 9.7.", "In a film that its substrate holds in the plane, the transverse coefficient e₃₁,f, which is the charge on its faces for a stretch in the plane, is up to 0.20 C/m² in size, with the film's normal along c. With that normal, e₃₁,f is −0.20 C/m² for a stretch along (x, y, z) = (0.00, 1.00, 0.00), against −0.18 for one across that. Of the −0.20, −0.30 comes from the electrons with the atoms held, and +0.10 from the atoms' shifts, to which the vibration at 656 cm⁻¹ (82% B and 18% S, by kinetic energy) gives +0.14. The harvesting figure e₃₁,f²/ε is up to 0.45 GPa, with the normal along c, where the film's relative permittivity is 9.9.", "In size, the largest longitudinal d is 2.3 pC/N, along c. The largest voltage coefficient g of a plate with electrodes on its faces, which is d over the free crystal's permittivity, both along its normal, is 26.3 mV m/N, along c. The largest shear coefficient of any cut is 2.7 pC/N in size, with the field along (x, y, z) = (0.58, 0.00, 0.81), and the shear in a plane that contains the field. The hydrostatic coefficient, which is the polarisation that an equal pressure on all sides gives, is 0.1 pC/N in size. For a field along the polar axis, in whichever sense gives the larger result, the least of the three principal strain coefficients is −1.2 pC/N."]}, "run_times": {"this_property": ["r²SCAN DFPT Γ-point phonons, permittivity and Born charges with their ground state (24 atoms, 24 k-points, further k-points of its own for the field's response): 55 s on 16 vCPUs (AMD EPYC).", "r²SCAN single point with Berry-phase polarisation, 7 runs (24 atoms, 50 k-points): 25 to 35 s each on 4 vCPUs (Intel Xeon), summing to 3.4 min.", "Together these used 28 vCPU-minutes."]}}